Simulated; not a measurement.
{"formula": "RbFeS2", "space_group": "C2/c", "property": "magnetic ordering temperature, exchange couplings and magnons", "method": {"name": "r²SCAN linear response, with a classical Monte Carlo", "program": "The DFT code and UppASD 6.0.2"}, "notes": ["The spins are turned slightly, with all the electrons free to relax, and the energy is mapped on E = −Σ J e·e over pairs of unit vectors, so a positive J favours parallel spins.", "The magnons are from linear spin-wave theory without anisotropy.", "The Curie–Weiss temperature is much rougher than an ordering temperature, and can have the wrong sign where couplings compete.", "A coupling's neighbours are the number of such pairs that an atom of its first site has, on average.", "With the same couplings, quantum spins S would have mean-field and Curie–Weiss temperatures (S + 1)/S times as large as these classical ones.", "The remaining notes are on the crystal's structure and ground state.", "Without a U, the gap in r²SCAN+rVV10 of a compound with moments on an open d shell can be several times too narrow.", "r²SCAN+rVV10 can choose the wrong magnetic order, or give one to a crystal that really has none."], "caution": "Some of these results are doubtful; see the notes after them.", "values": {"neel_temperature_K": 276, "mean_field_temperature_K": 1930, "curie_weiss_temperature_K": -2230, "model_keeps_the_order": true, "magnon_bandwidth_meV": 226, "fastest_magnon_speed_km_per_s": 94, "slowest_magnon_speed_km_per_s": 9.4, "mean_spins_with_what_they_induce_μB": {"Fe": 4.14}, "chief_couplings": [{"pair": "Fe–Fe", "distance_Å": 2.72, "neighbours": 2, "spins": "opposed", "J_meV": -261.3}, {"pair": "Fe–Fe", "distance_Å": 5.44, "neighbours": 2, "spins": "parallel", "J_meV": -16.9}, {"pair": "Fe–Fe", "distance_Å": 6.6, "neighbours": 2, "spins": "opposed", "J_meV": -3.8}, {"pair": "Fe–Fe", "distance_Å": 7.87, "neighbours": 2, "spins": "opposed", "J_meV": -2.2}]}, "measured": ["The measured magnetic order is antiferromagnetic, at low temperature (quoted by Seidov et al., Physical Review B, 2016).", "The measured Néel temperature is 188 K (quoted by Seidov et al., Physical Review B, 2016).", "The measured top of the magnon band is about 203 meV, at 4 K, by inelastic neutron scattering, on a powder (Li et al., Physical Review B, 2021).", "A real order can be non-collinear, or repeat over a longer distance than any of the few arrangements that are calculated.", "A measured magnon band includes the anisotropy, and may be that of a non-collinear order.", "Measured: Néel temperature 188 K (specific heat)."], "structure": {"cell": {"a": 7.14, "b": 11.604, "c": 5.44, "beta": 112.36}, "sites": [["Rb", "4e", 0, 0.1442, 0.25], ["Fe", "4e", 0, 0.5026, 0.25], ["S", "8f", 0.191, 0.3935, 0.0997]], "relaxed_in": "r²SCAN+rVV10", "starting_structure": "a calculated one from the Materials Project"}, "ground_state": {"method": "r²SCAN+rVV10", "program": "dft", "energy_above_hull_meV_per_atom": 0, "magnetic_order": "antiferromagnetic"}, "notes_on_the_results": {"notes": ["In this calculation it is an insulator.", "All of one atom's couplings add up to: Fe +499 meV. In such a sum each counts as positive where it favours this order. The model fades them out between 7 and 14 Å, and each sum is of the faded ones, though the chief couplings are given whole. In the model, parallel spins lie 537 meV per spin above this order, with the structure held.", "In the model this order is stable against every small turn, so no spiral, canting or other order lies lower.", "In one direction its order has next to no stiffness, since its layers or chains are hardly coupled or since couplings cancel, and a lone layer or chain of such spins never quite orders. So the Monte Carlo's figure is only an estimate: the temperature at which the order spreads across the finite sample that was simulated, or across one of its layers. Whether and where the real crystal orders would depend on its anisotropy and on quantum fluctuations, which are left out.", "The response is on a k-mesh of 108 points, with a smearing of 0.05 eV.", "For Cr, Mn, Fe and Ni, r²SCAN's couplings are usually too strong (judging by Alaei et al., arXiv:2504.15764). Classical spins order too low, which partly hides that in the temperature."]}, "run_times": {"this_property": ["r²SCAN single point (8 atoms, 80 k-points, spin-polarised, light settings): 14 s on 4 vCPUs (AMD EPYC).", "r²SCAN single point with exchange couplings (8 atoms, 108 k-points, spin-polarised): 2.4 min on 16 vCPUs (Intel Xeon).", "UppASD, classical Heisenberg Monte Carlo temperature scan with the model's ground state and spin waves (2 spins and 120 couplings per cell, supercells of some thousands of spins): 1.7 min on 2 vCPUs (AMD EPYC).", "UppASD, classical Heisenberg Monte Carlo temperature scan with the model's ground state and spin waves, repeated with runs 16 times as long (2 spins and 120 couplings per cell, supercells of some thousands of spins): 6.5 min on 4 vCPUs (AMD EPYC).", "Together these used 68 vCPU-minutes."]}}